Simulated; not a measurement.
{"formula": "U2(PO4)3", "space_group": "Cc", "property": "orbital make-up of the electronic states", "method": {"name": "r²SCAN+U (U = 1 eV on uranium), with Löwdin's projections of the states", "program": "dft", "known_error": "We haven't tested it with a U on an f shell, and without a U another choice of orbitals often changes a share by 10 to 60% of itself, and typically moves a centre by 0.1 eV, or by 0.3 for an early metal's d and 0.7 for a metal's p."}, "notes": ["The DFT code projects the states on free atoms' orbitals, made orthogonal by Löwdin's method, and our own script averages over energy, so counts and shares are approximate.", "A shell's centre is the mean energy of the middle 80% of its filled states, over all its element's atoms, and its marks are the means around their 10% and 90% points. Its count includes its share of the bonds, so a formally empty shell has one too.", "What a shell has below the lowest energy that is counted, as in the 2s bands of N, O and F, is left out, so its count can be short.", "Energies are from the valence-band top, and states are counted down to −12 eV. A shell may have gaps between its marks, so its centre is a mean and needn't be a level. Weight in a distant band can pull a mark far out, and the centre too.", "The U lowers the filled states of the shell that it acts on and raises the empty ones, so these figures depend on its size.", "In reality the 5f states of U are much changed by spin–orbit coupling and by correlation, which are left out, so their figures are only a rough guide.", "The shares of the highest filled and the lowest empty state are means over any states that are degenerate with them. Those within 0.3 eV can differ, since a flatter band nearby can outweigh that state.", "The rest of the states lies in shells that aren't named, such as most elements' outer s, or in no orbital, as between the atoms. Most metals' empty p shells aren't projected on, so their neighbours' counts and shares take in part of that weight.", "The d shell of U is wide enough to take in part of the neighbours' states, so its weight in the filled states can be too high.", "The remaining notes are on the crystal's structure and ground state.", "The crystal's structure is within 0.1 Å of space group R3c.", "The ground state's moments on uranium are the spins alone, without the orbital moments that spin–orbit coupling brings. The real moments on uranium, and their order, may be quite different, or they may vanish.", "The ground state's two gaps alone don't show whether spin–orbit coupling has inverted the bands.", "In our tests on UO₂, CeO₂ and CeF₃, the gap in r²SCAN+U was about 1 to 3 eV too narrow (against the measured gaps in Chen and Kaltsoyannis, J. Phys. Chem. C 126, 11426, 2022; Lukens et al., Chemical Science, 2023; and Itoh et al., Journal of Luminescence, 2009).", "With spin–orbit coupling a gap in r²SCAN+U is usually too narrow, unless the bands are inverted, so it needn't be nearer the real one than the gap without.", "r²SCAN+U can choose the wrong magnetic order, or give one to a crystal that really has none.", "With a U, an order of the f orbitals can distort a crystal far more than it really does."], "caution": "The crystal's structure or ground state is in some doubt; see the notes after the results.", "structure": {"cell": {"a": 16.149, "b": 9.263, "c": 9.582, "beta": 124.45}, "sites": [["U", "4a", 0, 0.2494, 0], ["U", "4a", 0.2158, 0.2496, 0.6454], ["P", "4a", 0.116, 0.0333, 0.8278], ["P", "4a", 0.2479, 0.4018, 0.3313], ["P", "4a", 0.4653, 0.1184, 0.8269], ["O", "4a", 0.0482, 0.0591, 0.1725], ["O", "4a", 0.0549, 0.1345, 0.8604], ["O", "4a", 0.0598, 0.3098, 0.483], ["O", "4a", 0.1564, 0.3324, 0.178], ["O", "4a", 0.1832, 0.0656, 0.4845], ["O", "4a", 0.1876, 0.1219, 0.8016], ["O", "4a", 0.2443, 0.4326, 0.8047], ["O", "4a", 0.2458, 0.3758, 0.4899], ["O", "4a", 0.344, 0.3416, 0.361], ["O", "4a", 0.3721, 0.1907, 0.8051], ["O", "4a", 0.4644, 0.1452, 0.6698], ["O", "4a", 0.4648, 0.0421, 0.3578]], "relaxed_in": "r²SCAN+U (U = 1 eV on uranium)", "starting_structure": "a guess, made by putting other elements into another crystal's structure, and relaxing or resizing it with learned potentials"}, "values": {"filled_shells": {"U 6d": {"electrons_per_atom": 1.5, "centre_eV": -5.92, "lower_mark_eV": -9.5, "upper_mark_eV": -3.3}, "U 5f": {"electrons_per_atom": 2.5, "centre_eV": -2.27, "lower_mark_eV": -6.1, "upper_mark_eV": -0.1}, "P 3p": {"electrons_per_atom": 1.0, "centre_eV": -6.97, "lower_mark_eV": -8.2, "upper_mark_eV": -4.7}, "O 2p": {"electrons_per_atom": 4.8, "centre_eV": -4.69, "lower_mark_eV": -8.0, "upper_mark_eV": -2.7}}, "shares_within_0.3_eV_of_the_valence_band_top_percent": {"U 5f": 91, "O 2p": 7, "the rest": 1}, "shares_within_0.3_eV_of_the_conduction_band_bottom_percent": {"U 5f": 88, "O 2p": 8, "P 3p": 1, "the rest": 3}, "shares_of_the_highest_filled_state_percent": {"U 5f": 86, "O 2p": 12, "the rest": 1}, "shares_of_the_lowest_empty_state_percent": {"U 5f": 84, "O 2p": 8, "P 3p": 1, "the rest": 7}, "other_spins_edge_below_the_valence_band_top_eV": 2.3, "other_spins_edge_above_the_conduction_band_bottom_eV": 0.26, "top_and_bottom_have_opposite_spins": false}, "ground_state": {"method": "r²SCAN+U", "program": "dft", "energy_above_hull_meV_per_atom": 0, "magnetic_order": "ferromagnetic", "kind_of_order_is_decided_in_this_method": false}, "notes_on_the_results": {"notes": ["The remaining notes are on the crystal's structure and ground state.", "The crystal's relaxation began in space group R-3c with 34 atoms in the primitive cell, and didn't keep that symmetry.", "The magnetic order is undecided, since no other order was obtained on this structure.", "The electrons with a U may settle in several states, and this is the lowest that a search found in this cell."]}, "run_times": {"this_property": ["r²SCAN+U single point with density of states (34 atoms, 4×4×4 k-mesh, 8×8×8 k-mesh for the density of states, spin-polarised): 11 min on 16 vCPUs (Intel Xeon)."]}}